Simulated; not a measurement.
{"formula": "AgCuInGaTe4", "space_group": "I-4", "property": "point defect", "of": {"defect": "In on Ga's site"}, "method": {"name": "HSE06 supercell at one k-point, with the atoms held where r²SCAN+rVV10 left them after a search in PBEsol, and corrected for its size", "program": "VASP 6.6.1, with our DFT code for the band gap and the permittivities, and pydefect 0.10.1 for the correction", "known_error": "This sort of defect wasn't checked systematically, but donors' levels deeper than 0.1 eV were 0.3 eV from measured ones on average, and anion vacancies' 0.5 eV."}, "notes": ["Charges from +2 to −2 were calculated, in a supercell of 48 atoms whose images lie 11.6 Å apart. There, at one mean-value k-point, away from Γ, VASP relaxed 14 defect structures with PBEsol, and then, with r²SCAN+rVV10, the best at each charge that the defect held. A relaxation stops, often at its first step in the second functional, once it is predicted to gain under 4 meV more in the first or 8 meV in the second, and that gain is counted. One that runs out of steps may have up to 50 meV left. The size correction (after Kumagai and Oba) uses a static permittivity of 12.8 to 13.4 by axis.", "An electron that might trap itself beside it wasn't sought. Only the nearest neighbours are listed, so longer bonds may be left out.", "The remaining notes are on the crystal's structure and ground state.", "r²SCAN+rVV10 puts Cu's and Ag's filled d levels too high, so such a compound's gap is typically 0.6 to 1.1 eV too narrow, and can close.", "With spin–orbit coupling a gap in r²SCAN+rVV10 is usually too narrow, so it needn't be nearer the real one than the gap without."], "structure": {"cell": {"a": 6.256, "c": 12.25}, "sites": [["Ag", "2a", 0, 0, 0], ["Cu", "2c", 0, 0.5, 0.25], ["In", "2d", 0, 0.5, 0.75], ["Ga", "2b", 0, 0, 0.5], ["Te", "8g", 0.2241, 0.2581, 0.3744]], "relaxed_in": "r²SCAN+rVV10", "starting_structure": "a calculated one from the Materials Project"}, "values": {"host_band_gap_eV": 1.1, "stable_charges": [0], "transition_levels": []}, "ground_state": {"method": "r²SCAN+rVV10", "program": "our DFT code", "energy_above_hull_meV_per_atom": 5, "magnetic_order": "none"}, "notes_on_the_results": {"notes": ["VASP then ran HSE06 on one of the defect's structures and on the perfect cell, with the atoms held. Those are the states that were stable in r²SCAN or might become so, and the hybrid hasn't tested any other charge. The valence-band top is the perfect cell's highest level, moved by r²SCAN's step from its k-point to the true top, and the gap of 1.1 eV is HSE06's by our DFT code. These values leave out spin–orbit coupling, which narrows the ground state's gap by 0.18 eV.", "The defect is neutral at every Fermi level, with no level found in the gap. No positive state was found to be stable in the gap. No negative state was found to be stable in the gap.", "Counting from the valence-band top, the study from r²SCAN+rVV10's energies, in the same gap, has no level in the gap.", "At a charge of 0, it has 4 Te at 2.78 Å, where Ga had 4 Te at 2.63 Å."]}, "run_times": {"this_property": ["Our DFT code, r²SCAN single point, 2 runs (8 atoms): 13 s (36 k-points) and 27 s (144 k-points) on 4 vCPUs (Intel Xeon Platinum 8488C).", "Our DFT code, r²SCAN single point with band energies, 3 runs (8 atoms): from 14 s (5×5×5 k-mesh, bands at 3 k-points) to 46 s (75 k-points, bands at 4 k-points) on 4 vCPUs, summing to 1.7 min.", "Our DFT code, HSE06 single point with band energies (8 atoms, 75 k-points, bands at 1 k-point): 69 s on 16 vCPUs (Intel Xeon).", "Our DFT code, r²SCAN DFPT Γ-point phonons, permittivity and Born charges with their ground state (8 atoms, 144 k-points, further k-points of its own for the field's response): 2.8 min on 16 vCPUs (Intel Xeon).", "pydefect, finite-size charge corrections, 11 runs: 2 to 3 s each on 4 vCPUs, summing to 30 s.", "Its runs, timed or not, include those on the perfect crystal, and the semilocal search for the defect's structures."]}}